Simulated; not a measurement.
{"material": "amorphous C₉₅H₅ at 2.440 g/cm³", "family": "covalent amorphous films", "design": {"base": "C", "second": "H", "second_percent": 5, "third": null, "third_percent": 0, "fourth": null, "fourth_percent": 0, "packing": 72}, "nominal_atomic_percent": {"C": 95.0, "H": 5.0}, "method": "Learned potentials (NEPs) cooled 6 melts of about 105 atoms (starting temperature 4000 K) at 140 to 560 K/ps, at the design's density. Of several coolings of each, the amorphous one of lowest energy was annealed by the learned potential PET-MAD. The amorphous ones were 3 from NEP89. r²SCAN+rVV10 then relaxed each glass's atoms at 0 K. Springs hindered gas molecules from forming while it was hot, and where there is Si they also hinder any O from bonding to C or H. The density is an input. So fast a quench leaves far more dangling bonds than a real film has, and the composition may really crystallise or unmix. VASP then calculated the cells in r²SCAN+rVV10 at one k-point, without spin. A cell counts as relaxed if no force is over 0.15 eV/Å. A learned potential proposes how the ions follow a strain or a field, and directions in which it slides are pinned. That can leave one cell's modulus a fifth too high. The moduli are Voigt's averages, an upper bound. Neighbours are counted within 0.4 Å of the sum of their covalent radii but not across four-membered rings, and their means are over the atoms other than hydrogen. The mean bond length averages each kind of bond's median, and leaves out bonds to hydrogen. The formation energy is from the elements' crystals and molecules, whose runs had their own cutoff and k-meshes, with no correction. The electrons' responses are plain r²SCAN's. The spectrum is of independent electrons on a finer mesh, with the empty bands raised by HSE06's shift. The index is at 633 nm, from ε∞ in a finite field, with that spectrum's dispersion. A defect's absorption can pull a cell's index below √ε∞.", "check_against_measurements": {"summary": "Against measurements on deposited films, at their measured densities, this method's mean error, and its root-mean-square error in a change, were: Young's modulus 15% high and 31% (9 cases, and 4 with no value); index 31% high and 76% (10 cases, and 7 with no value); dielectric constant κ 4% low and 23% (13 cases, and 1 with no value). Over amorphous materials of all sorts, they were 1% high and 2% for 50 bond lengths, and 1% high and 13% for 53 coordination numbers. The index did no better than predicting no change. No formation energy or thermal conductivity was compared.", "properties": {"Young's modulus": {"bar": "missed, with an error in a change of 31%, against a bar of 22% and 143% for predicting no change", "least_change_taken_as_resolved": "37%"}, "dielectric constant κ": {"bar": "missed, with an error in a change of 23%, against a bar of 15% and 40% for predicting no change", "least_change_taken_as_resolved": "27%"}, "mean bond length": {"bar": "missed, with an error in a change of 2.7% among films, against a bar of 2% and 22% for predicting no change", "least_change_taken_as_resolved": "4%"}, "mean coordination number": {"bar": "missed, with an error in a change of 13% (15% among films), against a bar of 10% and 69% for predicting no change", "least_change_taken_as_resolved": "17%"}}, "failed": {"refractive index": "an error in a change of 76%, against a bar of 3.5% and 18% for predicting no change"}}, "density_g_per_cm3": {"mean": 2.44, "standard_error": 0.0, "cells": 3}, "youngs_modulus_gpa": {"mean": 322.052, "standard_error": 5.848, "cells": 3}, "mean_coordination": {"mean": 3.161, "standard_error": 0.025, "cells": 3}, "mean_bond_length_angstrom": {"mean": 1.439, "standard_error": 0.005, "cells": 3}, "formation_energy_ev_per_atom": {"mean": 0.56, "standard_error": 0.015, "cells": 3}, "pressure_gpa": {"mean": 5.314, "standard_error": 0.321, "cells": 3}, "reuss_lower_bound_on_youngs_modulus_gpa": 262.4, "neighbours": {"C": {"C": {"number": 3.101, "median_distance_angstrom": 1.439}, "H": {"number": 0.06, "median_distance_angstrom": 1.088}}, "H": {"C": {"number": 1.0, "median_distance_angstrom": 1.088}}}, "notes_on_the_results": {"remarks": ["3 of the 6 melts ended with crystallites or stacked layers, and are left out.", "Cell 1 gave no response to a field. Its gap in r²SCAN is under 0.25 eV, which is too narrow for a finite field.", "Cell 3 gave no response to a field. Its gap in r²SCAN is under 0.25 eV, which is too narrow for a finite field.", "HSE06's highest filled and lowest empty levels at Γ, which may be a defect's, lie 0.25, 0.38 eV apart in the cells. It puts the six levels on each side of the gap 0.46 eV further apart, on average, than r²SCAN does."]}, "run_times": ["melt and quenches on learned NEPs in LAMMPS, and an anneal on PET-MAD-S 1.6, 6 runs (101 to 106 atoms): 5,480 to 7,563 s each on 4 vCPUs (AMD EPYC).", "r²SCAN+rVV10 relaxation in VASP, 3 runs (105 to 106 atoms): 464 to 506 s each on 16 vCPUs (AMD EPYC, Intel Xeon).", "a step, with no result, 2 runs: 43 to 50 s each on 16 vCPUs (Intel Xeon).", "r²SCAN+rVV10 elastic constants in VASP, 3 runs (105 to 106 atoms): 537 to 740 s each on 16 vCPUs (AMD EPYC, Intel Xeon).", "HSE06 levels in VASP, 2 runs (105 to 106 atoms): 43 to 98 s each on 16 vCPUs (AMD EPYC, Intel Xeon).", "r²SCAN optical spectrum in VASP, 2 runs (105 to 106 atoms): 290 to 423 s each on 16 vCPUs (AMD EPYC)."]}